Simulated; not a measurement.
{"fragment": "CH3", "formula": "CH3", "covered_by": "(Cp)*, 7 in the cell, or 3.9 a nm²", "abbreviations": {"Cp": "cyclopentadienyl, C5H5"}, "face": "C54-TiSi₂(111)", "about": "Part of a network of reactions for the thermal atomic layer deposition of TiSi2 on itself. The slab was cut from the crystal at rev-vdW-DF2's lattice (a = 4.805, b = 8.267, c = 8.541 Å), and is 6.9 Å thick, with its lowest 42% of atoms held and Si outermost. In rev-vdW-DF2 it had the lowest surface energy of 26 endings of 9 low-index faces that aren't polar, each in its smallest cell, at chemical potentials midway between those of the film's equilibria with its two neighbouring solids. In rev-vdW-DF2's tests of this slab with Cl, CO and an adatom, a finer k-mesh than the energies' moved an energy of adsorption by up to 0.01 eV (1.1%), a wider cell (where the site was the same) by 0.006 eV (0.5%), and more held layers by 0.04 eV (3.5%), where the percentages are of those energies' mean size. The film is taken to be this form of the crystal, though it may grow in another, or be amorphous.", "method": "Plane-wave PAW DFT in our DFT code. rev-vdW-DF2 made the structures and vibrations, from starts that learned potentials proposed, and r²SCAN+rVV10, optB88-vdW and RPBE are single points on those structures. optB88-vdW is close kin to rev-vdW-DF2, so their agreement shows little. RPBE has no dispersion, so it binds large fragments too weakly, to the slab and to each other. A star marks what is adsorbed. Energies are electronic, with no zero-point energy unless they say so. PET-MAD ran with D3 dispersion. The slab is Ti32Si64, with its lowest 40 atoms held, in a cell of 1.82 nm² by 25 Å, with a dipole correction. Its k-mesh is 2×2 shifted for structures and 2×2 shifted for energies, which are extrapolated from a Gaussian smearing of 0.2 eV. Each energy had a search for lower electronic states. rev-vdW-DF2's also tested for a magnet, and the other methods have spin only where it found one. In a bond or a structure the slab's atoms are marked (s) and the layer's (l), and z is from the slab's highest atom under the layer alone. Atoms count as bonded within 1.22 times the sum of their covalent radii plus 0.1 Å, and hollows of different stacking aren't told apart. Wavenumbers are with the slab held still, so by the reduced mass the stretch of a bond to one of its atoms is too low, by up to about half where that atom is much the lighter. The layer is held still too, so the stretch of a heavy atom's bond to one of its light atoms can be several times too low. The layer's copies are spectators, and whatever the equation names is added to them. Every structure has that same count, which stay whole on the slab but are arranged anew, and its energy is taken against the layer alone, as its own search arranged it, which needn't be the lowest way. What is added can squeeze the spectators into the rest of a small cell, which can cost more than on a wide face at this coverage. Only a metal atom that is added, bare or in a complex, may bond to spectators, and not if one of its ligands is their like. Any other bond to one counts as another species, and so as another step. Whether such a layer would form, or last at a process's temperature, isn't tested here.", "the_layer_alone_in_rev-vdW-DF2": {"copies_by_their_bonds": {"C to 1 Si": 6, "C to 1 Si and 1 Ti; H to 1 Ti": 1}}, "known_errors": ["Against 9 binding energies of H, O and small molecules on Ru, Rh and Ir, derived from measurements, the mean absolute error was 0.33 eV (29% of the mean size) in rev-vdW-DF2, 0.49 (43%) in r²SCAN+rVV10, 0.33 (29%) in optB88-vdW and 0.29 (25%) in RPBE. In rev-vdW-DF2, all of them were too strong. RPBE's error is mostly that of NH₃ and two alkanes, which it binds too weakly or not at all. In rev-vdW-DF2, 7 differences between them of over 0.2 eV (0.61 on average) were 25% off, and 100% had the right sign. So rev-vdW-DF2 missed our pass mark (0.2 eV and 25%, with differences under 50% off and 85% right in sign). Trends between faces are barely tested. No measured case had a halogen, a precursor or a large ligand, or was on Mo or a compound.", "That check is of clean faces. Among spectators only two values were checked, water's binding among O on Ru and CO's barrier to burning among O on Rh (with 0.44 of a layer, against the measured 0.5), and the mean absolute error was 0.18 eV (20% of the mean size) in rev-vdW-DF2, 0.33 (37%) in r²SCAN+rVV10, 0.18 (21%) in optB88-vdW and 0.27 (30%) in RPBE. These are too few for a pass.", "A lower arrangement may exist. A fragment that is no step's reactant has seldom had such a start.", "Of 161 random states and tops on covered faces, a search twice as long from another seed found one lower by over 0.1 eV for 29 (18%), by 1.12 eV at most, and only a higher one for 25. It found one for 1 of the 2 that had none.", "In 14 random cases with no spin in the narrower cells, VASP's r²SCAN+rVV10 gave the saddles' heights over their two ends within 0.008 eV of this program's on average (1.0% of their mean size), and 0.04 eV at worst."], "search": "The learned potential PET-MAD relaxed 72 starts, and then 48 changes to the lowest. Some were set aside, as a spectator rose out of contact with the slab (20 starts); it bonded to a spectator (17 starts); two spectators came within bonding distance (5 starts); a spectator broke up (1 start); one of the slab's atoms left its site (1 start). Another learned potential relaxed the lowest again. DFT relaxed 4 of the proposed structures.", "reaction": "CH3(g) → CH3*", "its_energy_eV": {"covered": {"rev-vdW-DF2": -1.98, "r²SCAN+rVV10": -1.89, "optB88-vdW": -1.92, "RPBE": -1.4, "range": "0.58 eV, 32% of their mean size (0.09 eV without RPBE)", "signs": "agree"}, "clean": {"rev-vdW-DF2": -2.18, "r²SCAN+rVV10": -2.09, "optB88-vdW": -2.11, "RPBE": -1.72}}, "rise_from_the_clean_face_eV": {"rev-vdW-DF2": 0.2, "r²SCAN+rVV10": 0.19, "optB88-vdW": 0.19, "RPBE": 0.32, "range": "0.13 eV, 58% of their mean size (0.01 eV without RPBE)", "signs": "agree"}, "in_rev-vdW-DF2": {"bonded": "C to 1 Si", "bonded_on_the_clean_face": "C to 1 Si", "bonds_to_the_slab_Å": {"C1–Si(s)": [1.93]}, "own_bonds_Å": {"C1–H2": 1.1, "C1–H3": 1.1, "C1–H4": 1.1}, "bader_charge_e": -0.62, "bader_charges_e": {"C1": -0.68, "H2": 0.02, "H3": 0.02, "H4": 0.02}, "work_function_eV": {"the_layer_alone": 4.3, "with_it": 4.15}, "to_the_nearest_spectators_Å": ["H3–H(l) 2.17", "H4–H(l) 2.18", "H2–H(l) 2.24"], "structure_Å": "C1 0.00 0.00 1.85; H2 -0.86 -0.53 2.30; H3 0.93 -0.47 2.21; H4 -0.01 1.05 2.19; Si(s) -0.04 -0.03 -0.08; H(l) 2.50 1.01 2.36; H(l) -0.87 2.98 1.66; H(l) -2.62 -0.56 0.91"}, "notes": ["Some of the clean face's values are from a cell of another width."], "run_times": ["a search for a fragment's layers with the learned potential PET-MAD (216 atoms): 9,488 s on 16 vCPUs (AMD EPYC).", "anneals by molecular dynamics, and relaxations with a learned potential, and not DFT (166 atoms): 108 s on one shared H100.", "relaxations with a learned potential, and not DFT, 2 runs (166 to 170 atoms): 3 s each on one shared H100.", "rev-vdW-DF2 relaxation of a slab in our DFT code, 8 runs (166 to 170 atoms): 396 to 723 s each on 16 vCPUs (AMD EPYC, Intel Xeon).", "rev-vdW-DF2 single point on a slab in our DFT code, with a search for lower electronic states, 4 runs (166 to 170 atoms): 70 to 332 s each on 16 vCPUs (AMD EPYC).", "a search for a fragment's poses with the learned potential PET-MAD (100 atoms): 117 s on 16 vCPUs (AMD EPYC).", "a search for a fragment's poses among spectators with the learned potential PET-MAD (170 atoms): 1,066 s on 16 vCPUs (AMD EPYC).", "r²SCAN+rVV10 single point on a slab in our DFT code, with a search for lower electronic states, 2 runs (166 to 170 atoms): 131 to 147 s each on 16 vCPUs (AMD EPYC).", "optB88-vdW single point on a slab in our DFT code, with a search for lower electronic states, 2 runs (166 to 170 atoms): 41 to 44 s each on 16 vCPUs (AMD EPYC).", "RPBE single point on a slab in our DFT code, with a search for lower electronic states, 2 runs (166 to 170 atoms): 40 to 79 s each on 16 vCPUs (AMD EPYC, Intel Xeon).", "rev-vdW-DF2 force constants of an adsorbate by finite differences in our DFT code (170 atoms): 1,664 s on 16 vCPUs (Intel Xeon)."]}